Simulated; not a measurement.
{"material": "TaN on F-terminated diamond(001)", "family": "contacts to diamond", "design": {"semiconductor": "diamond", "face": "(001)", "contact": "TaN", "termination": "F"}, "name": "TaN on F-terminated diamond(001)", "semiconductor": "diamond", "semiconductor_face": "(001)", "contact": "TaN", "contact_structure": "rock salt", "contact_space_group": "Fm-3m", "spin": "none, so any magnetic order is left out", "terminating_element": "F", "segregated_element": null, "method": "Periodic cells of alternating semiconductor and contact, each with two interfaces and its own orientation of the contact, which takes the strain. The learned potential PET-MAD chose each cell's endings and arrangement. Our DFT code then relaxed all but the semiconductor's middle in r²SCAN (PAW, 480 eV). A barrier joins r²SCAN's Fermi level to the bulk's HSE06 band edges through the electrostatic potential in that middle, with spin–orbit coupling in the valence edge. It and the interface energy are means of the cell's two interfaces. The interface energy is against the bulk semiconductor and a bulk supercell of the strained contact that is free to distort, at the chemical potentials given, which are in the middle of any range that is left free, and against the pure element for any added atoms. That supercell has the area in which the cell was searched, and is at least 8 Å thick. The interface energy with no reservoir has each cell at the potentials that favour it least, of those that the two crystals allow. A relaxation has settled once its forces are under 0.12 eV/Å and the next step promises under 0.03 eV, or once they are under 0.35 eV/Å and two steps have gained under 0.03 eV.", "check_against_measurements": {"summary": "This method failed its comparison with measurements on such contacts. Against published hole barriers of 38 contacts on bare or terminated diamond, it was 0.62 eV off (root mean square), and 0.31 eV too high on average. The difference between two contacts or terminations was 0.66 eV off, which ties with the 0.67 eV of predicting none. Compounds and interface energies are unchecked. That comparison came before terminated faces were made to keep their order, and a rerun of most of those cases was no better. The calculated gap is 5.30 eV, against a measured 5.47 (as quoted by Baumann and Nemanich, Journal of Applied Physics 83, 2072, 1998). So these values are this method's, and aren't known to be a real contact's.", "properties": {}}, "notes": ["with one cell, the barrier is that of the arrangement found, and another search could give a different one", "the interface energy includes the added atoms' binding, against their own gas or crystal, so it can be negative", "every interface is clean and at 0 K; the search lets the outer 3 to 4 Å of each crystal mix, which for a reactive metal can take up most or all of the contact, as that may be only 11 Å thick", "the search is short and can miss the lowest arrangement, and the barriers have no image lowering or band bending", "the k-mesh is shifted to leave out the zone's centre, so states at a band's very edge aren't sampled; a negative barrier means that the Fermi level lies in the band, and its size is rough", "VASP supplied the band edges' small steps from the k-mesh to the true extrema, and the spin–orbit shift", "each face has one terminating atom for each of its outer atoms, and the search favoured arrangements that keep that layer on it under the contact"], "electron_barrier_eV": 0.37, "hole_barrier_eV": 4.92, "hse06_band_gap_eV": 5.3, "interface_energy_J_per_m2": -3.33, "interface_energy_with_no_reservoir_J_per_m2": -2.87, "values_are": "means over the cells", "cells_without_a_result": 0, "barrier_standard_error_eV": 0.23, "barrier_standard_error_is": "from the 0.23 eV by which such a contact's cells usually scatter", "chemical_potentials_against_the_elements_eV": {"C": 0.0, "Ta": -0.96, "N": -0.96}, "cells": [{"contact_face": "(100)", "contact_strains_percent": [2.4, 2.4], "area_angstrom2": 50.7, "formula": "C168F16N35Ta32", "electron_barrier_eV": 0.37, "hole_barrier_eV": 4.92, "interface_energy_J_per_m2": -3.33, "k_mesh": [4, 4, 1], "largest_force_eV_per_angstrom": 0.228, "relaxation_settled": true, "thickest_mixed_layer_angstrom": 0.0, "contact_atoms": 67, "contact_atoms_over_3.6_angstrom_from_the_semiconductors": 67, "structure_from_the_learned_potential": {"lattice_angstrom": [[5.035, 5.035, 0.0], [-5.035, 5.035, 0.0], [-2.065, -1.457, 38.046]], "species": ["N", "N", "N", "N", "Ta", "N", "Ta", "Ta", "Ta", "Ta", "Ta", "Ta", "Ta", "Ta", "N", "N", "N", "N", "N", "F", "F", "F", "F", "F", "F", "F", "F", "C", "C", "C", "C", "C", "C", "C", "C", "C", "C", "C", "C", "C", "C", "C", "C", "C", "C", "C", "C", "C", "C", "C", "C", "C", "C", "C", "C", "C", "C", "C", "C", "C", "C", "C", "C", "C", "C", "C", "C", "C", "C", "C", "C", "C", "C", "C", "C", "C", "C", "C", "C", "C", "C", "C", "C", "C", "C", "C", "C", "C", "C", "C", "C", "C", "C", "C", "C", "C", "C", "C", "C", "C", "C", "C", "C", "C", "C", "C", "C", "C", "C", "C", "C", "C", "C", "C", "C", "C", "C", "C", "C", "C", "C", "C", "C", "C", "C", "C", "C", "C", "C", "C", "C", "C", "C", "C", "C", "C", "C", "C", "C", "C", "C", "C", "C", "C", "C", "C", "C", "C", "C", "C", "C", "C", "C", "C", "C", "C", "C", "C", "C", "C", "C", "C", "C", "C", "C", "C", "C", "C", "C", "C", "C", "C", "C", "C", "C", "C", "C", "C", "C", "C", "C", "C", "C", "C", "C", "C", "C", "C", "C", "C", "C", "C", "C", "C", "C", "F", "F", "F", "F", "F", "F", "F", "F", "N", "N", "Ta", "Ta", "N", "N", "N", "Ta", "Ta", "Ta", "Ta", "N", "Ta", "N", "N", "Ta", "N", "N", "Ta", "Ta", "Ta", "Ta", "Ta", "N", "N", "N", "N", "N", "Ta", "Ta", "Ta", "Ta", "Ta", "N", "N", "N", "N", "N", "Ta", "Ta", "Ta", "Ta", "Ta", "N", "N", "N", "N", "N"], "cartesian_positions_angstrom": [[0.618, 4.738, -13.915], [1.676, 8.013, -13.88], [3.718, 3.82, -13.887], [-2.228, 5.872, -13.856], [-4.365, 5.038, -13.863], [-0.464, 1.764, -13.87], [-0.157, 6.794, -13.855], [1.501, 2.697, -13.826], [2.567, 5.9, -13.824], [-1.3, 3.644, -13.761], [3.724, 3.973, -11.864], [-2.634, 5.792, -11.84], [0.685, 4.783, -11.837], [1.686, 7.615, -11.812], [-1.484, 4.031, -11.767], [1.895, 2.869, -11.732], [-4.344, 4.687, -11.724], [-0.32, 6.814, -11.727], [2.658, 5.716, -11.655], [1.271, 7.543, -9.238], [1.254, 5.033, -9.24], [3.784, 5.035, -9.219], [-1.272, 7.562, -9.219], [-1.251, 2.502, -9.199], [-3.766, 5.055, -9.198], [-1.246, 5.09, -9.184], [1.265, 2.495, -9.193], [-1.254, 2.971, -7.92], [1.258, 4.574, -7.92], [1.261, 8.015, -7.92], [-1.262, 8.008, -7.922], [1.261, 2.963, -7.918], [3.775, 4.58, -7.92], [-1.254, 4.587, -7.908], [-3.773, 4.591, -7.912], [2.518, 4.964, -7.136], [-0.001, 7.628, -7.139], [-2.517, 2.599, -7.137], [0.005, 4.958, -7.128], [2.519, 2.593, -7.129], [-0.002, 9.996, -7.133], [0.005, 2.601, -7.124], [-2.514, 4.956, -7.126], [0.003, 6.294, -6.314], [2.522, 6.301, -6.315], [-2.521, 6.292, -6.309], [-0.001, 1.262, -6.311], [-2.518, 3.777, -6.145], [-0.001, 8.813, -6.15], [2.515, 3.776, -6.151], [-0.002, 3.777, -6.142], [1.262, 6.294, -5.39], [-1.259, 6.297, -5.386], [-1.257, 1.257, -5.382], [1.257, 1.261, -5.381], [1.257, 8.811, -5.293], [3.774, 3.779, -5.294], [1.258, 3.778, -5.293], [-1.261, 3.779, -5.289], [1.259, 5.045, -4.45], [-3.776, 5.045, -4.448], [1.259, 7.542, -4.45], [3.776, 5.044, -4.447], [1.259, 2.512, -4.446], [-1.26, 2.511, -4.449], [-1.259, 5.048, -4.448], [-1.259, 7.546, -4.449], [0.0, 0.0, -3.561], [0.0, 2.518, -3.561], [-2.518, 2.518, -3.561], [-2.518, 5.036, -3.561], [2.518, 2.518, -3.561], [2.518, 5.036, -3.561], [0.0, 5.036, -3.561], [0.0, 7.553, -3.561], [0.0, 1.259, -2.67], [0.0, 3.777, -2.67], [-2.518, 3.777, -2.67], [-2.518, 6.294, -2.67], [2.518, 3.777, -2.67], [2.518, 6.294, -2.67], [0.0, 6.294, -2.67], [0.0, 8.812, -2.67], [-3.777, 3.777, -1.78], [1.259, 1.259, -1.78], [-1.259, 1.259, -1.78], [-1.259, 3.777, -1.78], [-1.259, 6.294, -1.78], [3.777, 3.777, -1.78], [1.259, 3.777, -1.78], [1.259, 6.294, -1.78], [-3.777, 5.036, -0.89], [1.259, 2.518, -0.89], [-1.259, 2.518, -0.89], [-1.259, 5.036, -0.89], [-1.259, 7.553, -0.89], [3.777, 5.036, -0.89], [1.259, 5.036, -0.89], [1.259, 7.553, -0.89], [-2.518, 2.518, 0.0], [-2.518, 5.036, 0.0], [0.0, 0.0, 0.0], [0.0, 2.518, 0.0], [0.0, 5.036, 0.0], [0.0, 7.553, 0.0], [2.518, 2.518, 0.0], [2.518, 5.036, 0.0], [-2.518, 3.777, 0.89], [-2.518, 6.294, 0.89], [0.0, 1.259, 0.89], [0.0, 3.777, 0.89], [0.0, 6.294, 0.89], [0.0, 8.812, 0.89], [2.518, 3.777, 0.89], [2.518, 6.294, 0.89], [-1.259, 1.259, 1.78], [-1.259, 3.777, 1.78], [-3.777, 3.777, 1.78], [1.259, 1.259, 1.78], [1.259, 3.777, 1.78], [1.259, 6.294, 1.78], [-1.259, 6.294, 1.78], [3.777, 3.777, 1.78], [-1.259, 2.518, 2.67], [-1.259, 5.036, 2.67], [-3.777, 5.036, 2.67], [1.259, 2.518, 2.67], [1.259, 5.036, 2.67], [1.259, 7.553, 2.67], [-1.259, 7.553, 2.67], [3.777, 5.036, 2.67], [0.0, 0.0, 3.561], [0.0, 2.518, 3.561], [-2.518, 2.518, 3.561], [-2.518, 5.036, 3.561], [2.518, 2.518, 3.561], [2.518, 5.036, 3.561], [0.0, 5.036, 3.561], [0.0, 7.553, 3.561], [-0.0, 3.777, 4.444], [-0.005, 8.811, 4.443], [-0.001, 1.26, 4.443], [2.518, 6.295, 4.454], [0.001, 6.294, 4.444], [-2.515, 6.295, 4.452], [2.515, 3.777, 4.455], [-2.515, 3.776, 4.456], [-1.245, 1.259, 5.338], [1.243, 3.776, 5.34], [-1.243, 6.295, 5.337], [-1.244, 3.778, 5.341], [-1.248, 8.811, 5.339], [1.246, 1.261, 5.334], [1.245, 6.293, 5.339], [1.242, 8.808, 5.333], [-1.243, 2.517, 6.228], [1.242, 7.553, 6.226], [-1.246, 5.038, 6.228], [-1.245, 7.553, 6.226], [3.79, 5.035, 6.227], [1.244, 2.516, 6.228], [1.248, 5.034, 6.23], [-3.792, 5.035, 6.217], [-2.523, 5.036, 7.06], [2.516, 7.552, 7.063], [-2.517, 7.557, 7.068], [2.519, 5.034, 7.07], [-0.003, 7.55, 7.167], [0.001, 2.519, 7.172], [0.002, 5.035, 7.167], [5.038, 5.035, 7.164], [-2.523, 3.779, 7.913], [-2.519, 6.296, 7.92], [2.52, 6.294, 7.922], [2.511, 3.777, 7.932], [-0.004, 8.813, 8.089], [-0.0, 1.257, 8.097], [-0.003, 3.776, 8.098], [-0.003, 6.292, 8.091], [-3.702, 3.775, 8.891], [-1.341, 6.294, 8.904], [-1.345, 3.776, 8.9], [1.336, 6.296, 8.9], [-3.697, 6.293, 8.912], [3.697, 3.777, 8.914], [3.699, 6.298, 8.917], [1.33, 3.775, 8.928], [-1.729, 2.524, 9.685], [-1.714, 5.03, 9.691], [1.698, 7.558, 9.689], [-1.701, 7.55, 9.704], [-3.33, 5.027, 9.691], [1.725, 2.509, 9.703], [1.706, 5.042, 9.7], [3.311, 5.039, 9.697], [-1.236, 7.543, 10.973], [-1.217, 5.018, 10.97], [1.236, 7.563, 10.96], [-3.823, 5.019, 10.959], [-1.243, 2.538, 10.982], [1.259, 5.042, 10.995], [1.27, 2.498, 11.031], [3.76, 5.054, 11.021], [-2.462, 5.417, 13.403], [-0.346, 1.378, 13.397], [3.006, 5.475, 13.417], [-1.525, 3.687, 13.453], [1.998, 7.258, 13.473], [3.158, 3.457, 13.492], [0.45, 4.028, 13.509], [1.59, 2.126, 13.53], [1.492, 7.405, 15.344], [-1.25, 8.422, 15.382], [0.426, 4.536, 15.442], [-0.418, 6.468, 15.472], [-2.297, 5.343, 15.525], [0.709, 9.342, 15.554], [2.49, 5.351, 15.464], [-0.404, 1.075, 15.554], [-1.409, 3.229, 15.497], [1.568, 2.266, 15.531], [-1.366, 3.536, 17.655], [2.763, 5.336, 17.635], [1.593, 2.23, 17.655], [0.422, 9.452, 17.74], [-0.479, 6.243, 17.717], [-1.494, 8.252, 17.62], [-2.578, 5.315, 17.731], [1.606, 7.376, 17.664], [0.766, 4.293, 17.632], [-0.442, 1.515, 17.706], [1.669, 7.261, 19.85], [0.416, 4.452, 19.805], [-0.491, 1.179, 19.863], [-1.344, 8.562, 19.809], [-2.253, 5.348, 19.867], [1.587, 2.348, 19.833], [0.788, 9.317, 19.91], [-0.379, 6.572, 19.881], [-1.444, 3.221, 19.831], [2.457, 5.276, 19.776], [-0.472, 6.223, 22.018], [-1.347, 3.531, 22.005], [2.759, 5.383, 21.944], [1.699, 2.292, 21.988], [0.426, 9.484, 22.04], [-0.336, 1.539, 22.04], [-1.406, 8.284, 21.99], [-2.581, 5.318, 22.011], [1.582, 7.415, 22.036], [0.784, 4.304, 21.975]]}, "structure_relaxed_in_r2scan": {"lattice_angstrom": [[5.035, 5.035, 0.0], [-5.035, 5.035, 0.0], [-2.059, -1.422, 39.032]], "species": ["N", "N", "N", "N", "Ta", "N", "Ta", "Ta", "Ta", "Ta", "Ta", "Ta", "Ta", "Ta", "N", "N", "N", "N", "N", "F", "F", "F", "F", "F", "F", "F", "F", "C", "C", "C", "C", "C", "C", "C", "C", "C", "C", "C", "C", "C", "C", "C", "C", "C", "C", "C", "C", "C", "C", "C", "C", "C", "C", "C", "C", "C", "C", "C", "C", "C", "C", "C", "C", "C", "C", "C", "C", "C", "C", "C", "C", "C", "C", "C", "C", "C", "C", "C", "C", "C", "C", "C", "C", "C", "C", "C", "C", "C", "C", "C", "C", "C", "C", "C", "C", "C", "C", "C", "C", "C", "C", "C", "C", "C", "C", "C", "C", "C", "C", "C", "C", "C", "C", "C", "C", "C", "C", "C", "C", "C", "C", "C", "C", "C", "C", "C", "C", "C", "C", "C", "C", "C", "C", "C", "C", "C", "C", "C", "C", "C", "C", "C", "C", "C", "C", "C", "C", "C", "C", "C", "C", "C", "C", "C", "C", "C", "C", "C", "C", "C", "C", "C", "C", "C", "C", "C", "C", "C", "C", "C", "C", "C", "C", "C", "C", "C", "C", "C", "C", "C", "C", "C", "C", "C", "C", "C", "C", "C", "C", "C", "C", "C", "C", "C", "C", "F", "F", "F", "F", "F", "F", "F", "F", "N", "N", "Ta", "Ta", "N", "N", "N", "Ta", "Ta", "Ta", "Ta", "N", "Ta", "N", "N", "Ta", "N", "N", "Ta", "Ta", "Ta", "Ta", "Ta", "N", "N", "N", "N", "N", "Ta", "Ta", "Ta", "Ta", "Ta", "N", "N", "N", "N", "N", "Ta", "Ta", "Ta", "Ta", "Ta", "N", "N", "N", "N", "N"], "cartesian_positions_angstrom": [[0.82, 4.626, -14.548], [1.751, 7.94, -14.449], [3.734, 3.771, -14.422], [-2.198, 5.723, -14.422], [-4.347, 4.988, -14.388], [-0.448, 1.748, -14.481], [-0.147, 6.678, -14.255], [1.571, 2.551, -14.384], [2.59, 5.84, -14.413], [-1.143, 3.729, -14.308], [3.68, 3.956, -12.414], [-2.601, 5.783, -12.412], [0.485, 4.802, -12.419], [1.645, 7.594, -12.42], [-1.499, 3.973, -12.237], [1.927, 2.836, -12.294], [-4.341, 4.618, -12.252], [-0.391, 6.828, -12.049], [2.613, 5.691, -12.227], [1.257, 7.548, -9.212], [1.252, 5.039, -9.211], [3.779, 5.028, -9.207], [-1.256, 7.55, -9.208], [-1.258, 2.526, -9.202], [-3.778, 5.042, -9.205], [-1.253, 5.043, -9.207], [1.256, 2.511, -9.2], [-1.26, 2.972, -7.931], [1.257, 4.587, -7.93], [1.259, 8.002, -7.931], [-1.258, 8.001, -7.935], [1.259, 2.968, -7.933], [3.776, 4.582, -7.931], [-1.259, 4.591, -7.934], [-3.775, 4.585, -7.935], [2.519, 4.958, -7.131], [-0.001, 7.632, -7.131], [-2.517, 2.596, -7.13], [-0.002, 4.957, -7.13], [2.519, 2.596, -7.133], [0.002, 9.991, -7.133], [0.001, 2.599, -7.131], [-2.519, 4.957, -7.134], [0.001, 6.295, -6.315], [2.518, 6.295, -6.316], [-2.519, 6.295, -6.318], [-0.001, 1.259, -6.319], [-2.518, 3.778, -6.149], [-0.001, 8.812, -6.145], [2.518, 3.775, -6.148], [-0.001, 3.777, -6.145], [1.26, 6.293, -5.386], [-1.26, 6.296, -5.389], [-1.258, 1.259, -5.387], [1.257, 1.257, -5.386], [1.26, 8.812, -5.295], [3.775, 3.777, -5.293], [1.259, 3.776, -5.295], [-1.261, 3.779, -5.294], [1.259, 5.041, -4.45], [-3.777, 5.041, -4.449], [1.258, 7.546, -4.45], [3.777, 5.044, -4.449], [1.259, 2.51, -4.45], [-1.259, 2.512, -4.45], [-1.259, 5.045, -4.45], [-1.259, 7.546, -4.449], [0.0, 0.0, -3.561], [0.0, 2.518, -3.561], [-2.518, 2.518, -3.561], [-2.518, 5.036, -3.561], [2.518, 2.518, -3.561], [2.518, 5.036, -3.561], [0.0, 5.036, -3.561], [0.0, 7.553, -3.561], [0.0, 1.259, -2.67], [0.0, 3.777, -2.67], [-2.518, 3.777, -2.67], [-2.518, 6.294, -2.67], [2.518, 3.777, -2.67], [2.518, 6.294, -2.67], [0.0, 6.294, -2.67], [0.0, 8.812, -2.67], [-3.777, 3.777, -1.78], [1.259, 1.259, -1.78], [-1.259, 1.259, -1.78], [-1.259, 3.777, -1.78], [-1.259, 6.294, -1.78], [3.777, 3.777, -1.78], [1.259, 3.777, -1.78], [1.259, 6.294, -1.78], [-3.777, 5.036, -0.89], [1.259, 2.518, -0.89], [-1.259, 2.518, -0.89], [-1.259, 5.036, -0.89], [-1.259, 7.553, -0.89], [3.777, 5.036, -0.89], [1.259, 5.036, -0.89], [1.259, 7.553, -0.89], [-2.518, 2.518, 0.0], [-2.518, 5.036, 0.0], [0.0, 0.0, 0.0], [0.0, 2.518, 0.0], [0.0, 5.036, 0.0], [0.0, 7.553, 0.0], [2.518, 2.518, 0.0], [2.518, 5.036, 0.0], [-2.518, 3.777, 0.89], [-2.518, 6.294, 0.89], [0.0, 1.259, 0.89], [0.0, 3.777, 0.89], [0.0, 6.294, 0.89], [0.0, 8.812, 0.89], [2.518, 3.777, 0.89], [2.518, 6.294, 0.89], [-1.259, 1.259, 1.78], [-1.259, 3.777, 1.78], [-3.777, 3.777, 1.78], [1.259, 1.259, 1.78], [1.259, 3.777, 1.78], [1.259, 6.294, 1.78], [-1.259, 6.294, 1.78], [3.777, 3.777, 1.78], [-1.259, 2.518, 2.67], [-1.259, 5.036, 2.67], [-3.777, 5.036, 2.67], [1.259, 2.518, 2.67], [1.259, 5.036, 2.67], [1.259, 7.553, 2.67], [-1.259, 7.553, 2.67], [3.777, 5.036, 2.67], [0.0, 0.0, 3.561], [0.0, 2.518, 3.561], [-2.518, 2.518, 3.561], [-2.518, 5.036, 3.561], [2.518, 2.518, 3.561], [2.518, 5.036, 3.561], [0.0, 5.036, 3.561], [0.0, 7.553, 3.561], [0.001, 3.777, 4.445], [-0.004, 8.812, 4.448], [0.0, 1.259, 4.445], [2.519, 6.294, 4.454], [0.002, 6.294, 4.446], [-2.515, 6.295, 4.456], [2.518, 3.777, 4.455], [-2.52, 3.777, 4.454], [-1.244, 1.257, 5.339], [1.245, 3.777, 5.342], [-1.243, 6.298, 5.34], [-1.246, 3.777, 5.337], [-1.248, 8.814, 5.344], [1.246, 1.258, 5.339], [1.248, 6.297, 5.339], [1.244, 8.812, 5.34], [-1.241, 2.518, 6.226], [1.245, 7.554, 6.23], [-1.245, 5.036, 6.226], [-1.247, 7.555, 6.231], [3.788, 5.037, 6.233], [1.248, 2.517, 6.229], [1.246, 5.038, 6.227], [-3.794, 5.035, 6.229], [-2.519, 5.035, 7.062], [2.521, 7.556, 7.062], [-2.518, 7.553, 7.071], [2.516, 5.036, 7.07], [-0.002, 7.553, 7.17], [0.002, 2.516, 7.17], [0.001, 5.032, 7.167], [5.033, 5.04, 7.172], [-2.518, 3.778, 7.914], [-2.518, 6.292, 7.917], [2.519, 6.298, 7.917], [2.515, 3.776, 7.924], [-0.002, 8.815, 8.093], [-0.001, 1.261, 8.099], [-0.0, 3.775, 8.095], [-0.001, 6.291, 8.093], [-3.697, 3.777, 8.897], [-1.34, 6.292, 8.903], [-1.34, 3.776, 8.901], [1.338, 6.295, 8.902], [-3.697, 6.295, 8.905], [3.697, 3.779, 8.91], [3.697, 6.297, 8.909], [1.334, 3.776, 8.912], [-1.708, 2.522, 9.707], [-1.71, 5.032, 9.704], [1.707, 7.556, 9.704], [-1.707, 7.551, 9.708], [-3.331, 5.034, 9.704], [1.71, 2.515, 9.71], [1.706, 5.038, 9.708], [3.322, 5.039, 9.711], [-1.258, 7.555, 10.971], [-1.253, 5.028, 10.974], [1.259, 7.552, 10.967], [-3.792, 5.04, 10.968], [-1.25, 2.516, 10.989], [1.253, 5.036, 10.979], [1.245, 2.517, 10.989], [3.776, 5.05, 10.989], [-2.469, 5.399, 13.776], [-0.391, 1.374, 13.784], [2.937, 5.41, 13.904], [-1.522, 3.639, 13.926], [1.928, 7.272, 13.861], [3.171, 3.41, 13.836], [0.492, 4.042, 13.88], [1.608, 2.112, 13.961], [1.469, 7.438, 15.739], [-1.362, 8.51, 15.865], [0.354, 4.489, 15.848], [-0.404, 6.48, 15.966], [-2.274, 5.29, 15.885], [0.687, 9.34, 16.004], [2.418, 5.422, 15.878], [-0.425, 1.074, 15.927], [-1.429, 3.157, 15.962], [1.607, 2.229, 15.966], [-1.278, 3.492, 18.072], [2.857, 5.207, 17.948], [1.7, 2.359, 18.114], [0.47, 9.381, 18.228], [-0.376, 6.168, 18.198], [-1.321, 8.157, 18.091], [-2.529, 5.319, 18.143], [1.63, 7.36, 18.086], [0.838, 4.33, 17.988], [-0.352, 1.455, 18.124], [1.622, 7.249, 20.28], [0.462, 4.393, 20.159], [-0.39, 1.18, 20.315], [-1.342, 8.584, 20.239], [-2.25, 5.362, 20.346], [1.628, 2.351, 20.254], [0.801, 9.324, 20.393], [-0.402, 6.535, 20.356], [-1.47, 3.188, 20.216], [2.496, 5.336, 20.115], [-0.412, 6.215, 22.492], [-1.277, 3.593, 22.342], [2.764, 5.392, 22.317], [1.626, 2.167, 22.377], [0.414, 9.512, 22.511], [-0.447, 1.544, 22.481], [-1.431, 8.237, 22.427], [-2.546, 5.272, 22.555], [1.623, 7.35, 22.445], [0.818, 4.327, 22.366]]}}], "notes_on_the_results": {"notes": ["at this strain the contact's ideal crystal is unstable, and distorts in the cell as it does in the bulk; the interface energy is rough, since a thin film needn't distort just as that bulk does, and each 0.03 eV an atom between them is worth about 0.3 J/m², or 10% of the interface energy", "the search could add or remove atoms at the chemical potentials given, as if from a reservoir, and the interface energy includes what that gained; had the two crystals been their only source, with pure elements left over, the same cells would give −2.87 J/m², or less if those elements reacted in turn"]}, "run_times": ["structure search with the learned potential PET-MAD, 3 runs (163 to 251 atoms): 1,489 to 2,105 s each on 16 vCPUs (AMD EPYC).", "r²SCAN relaxation in our DFT code (251 atoms): 812 s on 16 vCPUs (AMD EPYC).", "r²SCAN single point in our DFT code (251 atoms): 639 s on 16 vCPUs (AMD EPYC).", "relaxation of the strained bulk contact with the learned potential PET-MAD (2 atoms): 19 s on 4 vCPUs (AMD EPYC).", "relaxations of a shaken bulk supercell with the learned potential PET-MAD (40 atoms): 57 s on 16 vCPUs (AMD EPYC).", "r²SCAN relaxation of a bulk supercell of the contact in our DFT code (40 atoms): 186 s on 16 vCPUs (Intel Xeon).", "r²SCAN single point of a bulk supercell of the contact in our DFT code, 2 runs (40 atoms): 43 to 138 s each on 16 vCPUs (AMD EPYC, Intel Xeon).", "r²SCAN single points of the bulk references in our DFT code (2 atoms): 4 s on 16 vCPUs (AMD EPYC)."]}